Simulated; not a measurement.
{"formula": "SiO2", "space_group": "C2/c", "property": "band gap", "method": {"name": "HSE06, without phonons or spin–orbit coupling, but for the values that name the coupling", "program": "dft"}, "notes": ["HSE06's band edges were sought on its k-mesh, at points where the ground state's bands lie at or near their edges, and where its own levels pointed to a narrower gap. So a place that symmetry doesn't fix is usually taken from those bands, and is only rough.", "Coordinates of k are in the reciprocal axes of the conventional cell."], "structure": {"cell": {"a": 13.793, "b": 4.868, "c": 8.713, "beta": 128.86}, "sites": [["Si", "4e", 0, 0.0315, 0.25], ["Si", "8f", 0.1666, 0.2519, 0.1536], ["O", "8f", 0.0642, 0.2247, 0.1861], ["O", "8f", 0.1056, 0.161, 0.9317], ["O", "8f", 0.212, 0.4331, 0.6869]], "relaxed_in": "r²SCAN", "starting_structure": "a measured one from the Crystallography Open Database"}, "values": {"band_gap_eV": 7.77, "gap_type": "indirect", "valence_top_at": "near k = (1, 0.37, 0)", "conduction_bottom_at": "Γ", "least_direct_gap_eV": 7.96, "least_direct_gap_at": "Γ", "band_gap_with_spin_orbit_eV": 7.77}, "measured": ["Measured on SiO2 (phase not stated): band gap 9.0 eV (indirect).", "Measured on SiO2 (quartz, P3121): band gap 9.0 eV (approximate).", "Measured on SiO2 (amorphous, fused silica): band gap 9.0 eV (298 K).", "Measured on SiO2 (P42/mnm): optical gap 8.75 eV (single crystal, 290 K, optical absorption threshold)."], "ground_state": {"method": "r²SCAN", "program": "dft", "energy_above_hull_meV_per_atom": 0, "band_gap_eV": 6.59, "magnetic_order": "none"}, "notes_on_the_results": {"notes": ["Spin–orbit coupling doesn't change the gap in r²SCAN on this structure, and so is taken not to change HSE06's."], "on_the_method": {"known_error": "In our tests on 19 crystals other than halides to which it gave over 6 eV, HSE06 missed the measured gap, mostly an edge of absorption, by 0.65 eV on average, and was usually too narrow."}}, "run_times": {"this_property": ["HSE06 single point with band energies (18 atoms, 30 k-points, bands at 1 k-point): 40 s on 16 vCPUs (Intel Xeon).", "r²SCAN+SOC single point with band energies (18 atoms, 45 k-points, with a search for the band edges): 3.5 min on 16 vCPUs (AMD EPYC).", "Together these used 66 vCPU-minutes.", "Of these, the runs added for a study of the band edges with spin–orbit coupling used 55 vCPU-minutes."]}}